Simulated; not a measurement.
{"formula": "HgGa2Se2", "space_group": "R-3m", "property": "Seebeck coefficient against doping and temperature", "of": {"carriers": "electrons"}, "method": {"name": "Boltzmann equation at a constant relaxation time, on HSE06's bands with spin–orbit coupling, as our own script fitted them to its levels and r²SCAN's", "program": "The DFT code and BoltzTraP2 26.3.1", "known_error": "In our only tests with gaps over 1 eV in r²SCAN, on three oxides and TiCoSb, whose gaps reach 2.2 eV, it fell short of all 14 measured coefficients, typically by a third. Our checks add no k-points between the lines that a note describes, so a value can occasionally be off by several times what they show, above all where many bands cross near an edge, as in a supercell."}, "notes": ["Each mass is that of one parabolic band with as many electrons and the same conductivity or Seebeck coefficient.", "The values without an axis are for grains of all orientations side by side.", "While one sign of carrier conducts, the coefficient depends on how the relaxation time changes with energy, and not on its length. The second set of values has scattering in proportion to the density of states, which in doped crystals missed measurements by more, nearly always falling short, and sometimes had the wrong sign.", "Doping only moves the Fermi level in the static crystal's bands, which is crude at 10²¹ per cm³. Phonon drag and polarons are left out, and whether the crystal can be so doped or so heated isn't calculated.", "The remaining notes are on the crystal's structure and ground state.", "The gap in r²SCAN+rVV10 is typically 20 to 30% too narrow, by our tests."], "structure": {"cell": {"a": 3.74, "c": 32.624}, "sites": [["Hg", "3a", 0, 0, 0], ["Ga", "6c", 0, 0, 0.4628], ["Se", "6c", 0, 0, 0.2396]], "relaxed_in": "r²SCAN+rVV10", "starting_structure": "a calculated one from the Alexandria database"}, "values": {"net_doping_per_cm3": [1e+18, 1e+19, 1e+20, 1e+21], "seebeck_coefficient_microvolt_per_K": {"300 K": [-441, -248, -96, -33], "600 K": [-543, -347, -170, -66], "900 K": [-609, -412, -226, -97]}, "seebeck_coefficient_with_scattering_by_density_of_states_microvolt_per_K": {"300 K": [-388, -198, -54, -5], "600 K": [-480, -284, -112, -18], "900 K": [-537, -340, -156, -34]}, "seebeck_coefficient_by_axis_microvolt_per_K": {"a": {"300 K": [-439, -247, -94, -32], "600 K": [-540, -344, -166, -64], "900 K": [-605, -408, -222, -95]}, "c": {"300 K": [-445, -253, -99, -35], "600 K": [-550, -354, -176, -70], "900 K": [-618, -421, -234, -99]}}, "conductivity_over_relaxation_time_1e18_per_ohm_m_s": {"300 K": [0.11, 1.1, 9.8, 81], "600 K": [0.099, 0.99, 9.4, 81], "900 K": [0.093, 0.93, 9.0, 79]}, "conductivity_over_relaxation_time_by_axis_1e18_per_ohm_m_s": {"a": {"300 K": [0.12, 1.1, 10, 80], "600 K": [0.1, 1.0, 9.8, 79], "900 K": [0.097, 0.96, 9.3, 78]}, "c": {"300 K": [0.092, 0.91, 8.7, 83], "600 K": [0.088, 0.88, 8.6, 83], "900 K": [0.086, 0.86, 8.5, 81]}}, "undoped_seebeck_coefficient_microvolt_per_K": {"900 K": -216}, "undoped_seebeck_coefficient_with_scattering_by_density_of_states_microvolt_per_K": {"900 K": -344}, "undoped_seebeck_coefficient_by_axis_microvolt_per_K": {"a": {"900 K": -806}, "c": {"900 K": 335}}, "undoped_conductivity_over_relaxation_time_1e18_per_ohm_m_s": {"900 K": 0.00027}, "undoped_conductivity_over_relaxation_time_by_axis_1e18_per_ohm_m_s": {"a": {"900 K": 0.00019}, "c": {"900 K": 0.00042}}, "undoped_carriers_of_each_sign_per_cm3": {"900 K": 1700000000000000.0}, "fermi_level_above_the_conduction_band_bottom_eV": {"300 K": [-0.07, 0.0, 0.11, 0.41], "600 K": [-0.19, -0.07, 0.08, 0.39], "900 K": [-0.34, -0.16, 0.04, 0.38]}, "conductivity_mass_in_electron_masses": {"300 K": [0.26, 0.26, 0.29, 0.35], "600 K": [0.28, 0.29, 0.3, 0.35], "900 K": [0.3, 0.3, 0.31, 0.35]}, "seebeck_mass_in_electron_masses": {"300 K": [0.67, 0.67, 0.73, 1.1], "600 K": [0.74, 0.74, 0.79, 1.1], "900 K": [0.82, 0.82, 0.86, 1.2]}, "highest_power_factor_over_relaxation_time_1e10_W_per_m_K2_s": {"300 K": 9.0, "600 K": 35, "900 K": 74}, "doping_at_that_power_factor_per_cm3": {"300 K": 7e+19, "600 K": 1e+21, "900 K": 1e+21}, "seebeck_coefficient_at_that_power_factor_microvolt_per_K": {"300 K": -117, "600 K": -66, "900 K": -97}, "with_a_coefficient_of_at_least_100_microvolt_per_K": {"highest_power_factor_over_relaxation_time_1e10_W_per_m_K2_s": {"600 K": 31, "900 K": 73}, "doping_at_that_power_factor_per_cm3": {"600 K": 3e+20, "900 K": 9e+20}, "seebeck_coefficient_at_that_power_factor_microvolt_per_K": {"600 K": -101, "900 K": -101}}, "gap_of_these_bands_eV": 1.71}, "ground_state": {"method": "r²SCAN+rVV10", "program": "dft", "energy_above_hull_meV_per_atom": 49, "magnetic_order": "none"}, "notes_on_the_results": {"notes": ["The bands are r²SCAN's, corrected by a fit to HSE06's own levels at 59 k-points. Near the edges the fit misses a point that is left out of it by about 3 meV, on average.", "The bands have a gap of 1.71 eV, against a gap of 1.42 eV in r²SCAN with spin–orbit coupling.", "Within 0.3 eV of their bottom, the conduction bands have minima at the zone-boundary point k = (0, 0.5, 1) (2 valleys), at the zone-boundary point k = (0, 0.5, 1) (one valley) and at Γ (one valley, 0.11 eV higher). Here k is in the reciprocal axes of the conventional cell. Valleys with a barrier of under 15 meV between them count as one. Where two bands cross, the interpolation can make the crossing look like a valley.", "The sums count the calculated bands' states within 1.2 eV of the band edges, with BoltzTraP2's limit on the Fermi function's argument (fd._FD_XMAX) set to 60. For the second set, our script finds the mean squared velocity at each energy in bins of 0.005 meV, on up to eight randomly shifted k-meshes.", "BoltzTraP2 interpolated the bands from 1,763 k-points that symmetry leaves distinct, and misses further points near the edges by about 1 meV. The crystal's lattice planes lie up to 10.9 Å apart, so each k-point near a band edge was put on a line of 12 across the zone, at right angles to those planes. As a check, the sums were repeated with lines of half as many, and with a Fourier series that is smoother from one line to the next, each time with other random shifts. That changes the given tables of Seebeck coefficients and conductivities by 4% or less, with a coefficient's size taken as at least 86 μV/K and at most 500.", "The undoped values hang on the gap, and the coefficient above all on the assumption that electrons and holes have the same relaxation time. At 900 K they hold only for a perfect crystal, since a real one's defects can outnumber so few carriers. At 300 and 600 K so few carriers cross the gap that they aren't given.", "The highest power factor is sought among the dopings of 10¹⁷ to 10²¹ per cm³ that give the coefficient the carriers' own sign, and leave the Fermi level within 0.5 eV of the gap. At 600 and 900 K it is still rising at one of those limits. At 600 and 900 K its coefficient is under 100 μV/K in size, so the carriers' own conduction of heat would leave a poor thermoelectric.", "The remaining notes are on the crystal's structure and ground state.", "The crystal's relaxation began in space group C2/m with 5 atoms in the primitive cell, and ended within 0.03 Å of the higher symmetry of space group R-3m."]}, "run_times": {"this_property": ["r²SCAN single point, 2 runs (5 atoms): 7 s (72 k-points) and 13 s (300 k-points) on 4 vCPUs (AMD EPYC).", "r²SCAN single point with band energies, 2 runs (5 atoms, 72 k-points): 8 s (bands at 26 k-points) and 15 s (bands at 146 k-points) on 4 vCPUs (AMD EPYC).", "r²SCAN+SOC single point with band energies, 13 runs (5 atoms, 72 k-points): from 10 s (bands at 49 k-points) to 21 s (bands at 132 k-points) on 16 vCPUs, summing to 3.6 min.", "r²SCAN+SOC single point with band energies, 2 runs (5 atoms, 72 k-points): 12 s (bands at 15 k-points) and 18 s (bands at 14 k-points) on 4 vCPUs (AMD EPYC).", "Gaussian-process model of a hybrid's correction to the bands, 3 runs: 1 s each on 4 vCPUs (AMD EPYC), summing to 3 s.", "HSE06+SOC single point with band energies, 2 runs (5 atoms, 36 k-points, light settings): 78 s (bands at 20 k-points) and 80 s (bands at 25 k-points) on 16 vCPUs (AMD EPYC).", "BoltzTraP2, band interpolation and Boltzmann transport, 3 runs (5 atoms, 5 bands): from 18 s to 23 s (both of those: 1,763 irreducible k-points) on 4 vCPUs (AMD EPYC), summing to 60 s.", "BoltzTraP2, band interpolation and search for valleys (5 atoms, 5 bands, 614 irreducible k-points): 6 s on 4 vCPUs (AMD EPYC).", "Together these used 1.8 vCPU-hours."]}}